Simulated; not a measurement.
{"material": "rutile TiO₂ with 1 Mg for Ti and 2 interstitial H in 8 formula units, in the lowest arrangement found, stress-free", "wanted": "its energy against competing phases", "series": ["rutile TiO₂ with 1 Mg for Ti in 8 formula units, made neutral, in the lowest arrangement found, stress-free: what makes it neutral changes", "rutile TiO₂ with n times 1 Mg for Ti and 2 interstitial H, in the lowest arrangement found, stress-free: the share changes", "rutile TiO₂ with 1 M for Ti and 2 interstitial H in 8 formula units, in the lowest arrangement found, stress-free: M changes"], "method": "Plane-wave PAW DFT in VASP 6.6.1 (a patched build, r10), at 0 K and without spin, in a neutral periodic cell, Ti₇MgH₂O₁₆. It has a cutoff of 600 eV, mostly the GW potentials, a correction for Pulay stress, and 16 k-points, moved a quarter of a step off Γ. The learned potential PET-MAD relaxed all 79 distinct arrangements of the added and missing atoms. It then searched for distortions from 222 shaken starts, and PBEsol relaxed its lowest 6 minima and went on from the lowest. The arrangements had two searches, of which the second and longer favoured symmetric ones, and replaced the first only if PBEsol put it 3 meV per formula unit lower. Each functional relaxed the atoms and the lattice itself, and went on downhill wherever a vibration at Γ was unstable, alone or with a strain, whose stiffness was taken from the learned potential. So only distortions with this cell's period were tried. Each other phase has its own search and relaxations, in a cell and on a k-mesh of its own. HSE06's energies are for the r²SCAN+rVV10 structures, as PBEsol's on a fine k-mesh plus the hybrid's change from it on a coarse one.", "definitions": "A formula unit is that of the undoped host, TiO₂, with its share of any added or missing atoms. Energies have no zero-point or thermal part, and no surfaces. A cell's framework is the bonds of the cations on Ti's sites, up to 1.3 times each one's mean length. The cell counts as its phase while it keeps most of the ideal framework's bonds, gains few others, and keeps roughly its shape, so it may be tilted, distorted, or rebuilt around a dopant. Coordinations are Hoppe's effective ones.", "known_errors": ["Against measurements, where the first method is judged by marks that were set beforehand.", "The enthalpy from undoped rutile to anatase, brookite and α-PbO₂-type TiO₂, in r²SCAN+rVV10, PBEsol, the LDA and HSE06: 3 changes are off by 169%, 287%, 240% and 305% of their mean size (mark 50%); the sign is right in 0, 0, 0 and 0 of 3 (mark 100%). That misses.", "Every method here puts undoped anatase, brookite and α-PbO₂-type TiO₂ below rutile, though all three are measured to lie above it.", "In four cases, finer k-meshes moved these energies by up to 1.5 meV per formula unit (6% of that difference), and HSE06's by up to 4 meV (1% of that one).", "A doped cell is one arrangement, and not an average over them. So the arrangement, and the cell's shape, can decide the sign of a change, and of a trend with the share.", "The learned potential slightly favours polar forms. Of the first 135 cells that were searched again from another seed, two ended lower, by 1 and 4 meV per formula unit. "], "the anatase phase's energy over the rutile one's, in meV per formula unit": {"r²SCAN+rVV10": 30.2, "PBEsol": -21.3, "LDA": -4.4, "HSE06": -37.7, "methods_agree_on_the_sign": "no"}, "changes": {"from": "rutile TiO₂, stress-free", "the anatase phase's energy over the rutile one's, in meV per formula unit": {"r²SCAN+rVV10": 34.5, "PBEsol": 41.5, "LDA": 30.2, "HSE06": 53.6, "methods_agree_on_the_sign": "yes"}}, "each_phase_in_r²SCAN+rVV10": {"rutile": {"space_group": "Cm", "a_b_c_A": [4.544, 4.719, 2.964], "volume_per_formula_unit_A3": 31.77, "mean_bond_A_and_coordination": {"Ti": [1.943, 5.6], "Mg": [2.046, 6.0], "H": [0.98, 1.0]}, "framework's_bonds": {"ideal": 48, "lost": 0, "new": 0}, "largest_shift_from_an_ideal_site_A": 0.26, "HSE06_gap_eV": 3.98}, "anatase": {"space_group": "P1", "a_b_c_A": [3.767, 3.768, 9.629], "volume_per_formula_unit_A3": 34.17, "mean_bond_A_and_coordination": {"Ti": [1.943, 5.8], "Mg": [2.036, 6.0], "H": [0.987, 1.0]}, "framework's_bonds": {"ideal": 48, "lost": 0, "new": 0}, "largest_shift_from_an_ideal_site_A": 0.57, "HSE06_gap_eV": 3.59}}, "run_times": ["a search with the learned potential PET-MAD, 2 runs (26 atoms): 155 to 216 s each on 16 vCPUs (AMD EPYC).", "a search with the learned potential PET-MAD, 2 runs (26 atoms): 182 to 220 s each on 32 vCPUs (AMD EPYC, Intel Xeon).", "PBEsol relaxation in VASP, 14 runs (26 atoms): 140 to 411 s each on 16 vCPUs (AMD EPYC, Intel Xeon).", "PBEsol forces on displaced atoms in VASP, 16 runs (26 atoms): 595 to 1,010 s each on 16 vCPUs (AMD EPYC, Intel Xeon).", "r²SCAN+rVV10 relaxation in VASP, 2 runs (26 atoms): 727 to 986 s each on 16 vCPUs (AMD EPYC).", "PBEsol permittivity and Born charges by perturbation theory in VASP, 3 runs (26 atoms): 555 to 1,278 s each on 16 vCPUs (AMD EPYC).", "r²SCAN+rVV10 forces on displaced atoms in VASP, 12 runs (26 atoms): 420 to 995 s each on 16 vCPUs (AMD EPYC, Intel Xeon).", "r²SCAN+rVV10 relaxation under constant forces in VASP (26 atoms): 1,567 s on 16 vCPUs (Intel Xeon).", "r²SCAN+rVV10 levels on a fine mesh in VASP (26 atoms): 458 s on 16 vCPUs (AMD EPYC).", "PBEsol relaxation under constant forces in VASP (26 atoms): 204 s on 16 vCPUs (Intel Xeon).", "PBEsol levels on a fine mesh in VASP, 3 runs (26 atoms): 237 to 379 s each on 16 vCPUs (AMD EPYC).", "LDA relaxation in VASP, 2 runs (26 atoms): 229 to 357 s each on 16 vCPUs (AMD EPYC).", "LDA forces on displaced atoms in VASP, 7 runs (26 atoms): 72 to 723 s each on 16 vCPUs (AMD EPYC, Intel Xeon).", "LDA permittivity and Born charges by perturbation theory in VASP (26 atoms): 989 s on 16 vCPUs (AMD EPYC).", "LDA relaxation under constant forces in VASP (26 atoms): 330 s on 16 vCPUs (AMD EPYC).", "LDA levels on a fine mesh in VASP (26 atoms): 260 s on 16 vCPUs (AMD EPYC).", "HSE06 single point in VASP, 2 runs (26 atoms): 603 to 853 s each on 32 vCPUs (AMD EPYC).", "dielectric-dependent hybrid single point in VASP (26 atoms): 579 s on 32 vCPUs (AMD EPYC)."]}